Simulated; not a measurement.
{"formula": "LiMg2ReN4", "space_group": "Pmn2_1", "property": "band gap", "method": {"name": "HSE06, without phonons or spin–orbit coupling, but for the values that name the coupling", "program": "dft", "known_error": "In our tests on 150 semiconductors to which it gave 1 to 4 eV, HSE06 missed the measured gap by 0.3 eV on average, and was up to about 1 eV too narrow in ionic ones."}, "notes": ["The change that spin–orbit coupling makes to the gap is from HSE06 made self-consistent with it.", "Coordinates of k are in the reciprocal axes of the conventional cell."], "structure": {"cell": {"a": 6.767, "b": 5.693, "c": 5.24}, "sites": [["Li", "2a", 0, 0.1583, 0], ["Mg", "4b", 0.2468, 0.3258, 0.4978], ["Re", "2a", 0, 0.8266, 0.4896], ["N", "2a", 0, 0.1307, 0.593], ["N", "2a", 0, 0.8174, 0.1457], ["N", "4b", 0.2212, 0.6777, 0.6002]], "relaxed_in": "r²SCAN", "starting_structure": "a calculated one from the Alexandria database"}, "values": {"band_gap_eV": 3.96, "gap_type": "indirect", "valence_top_at": "zone-boundary point k = (0.5, 0, 0.5)", "conduction_bottom_at": "zone-boundary point k = (0.5, 0.5, 0.5)", "least_direct_gap_eV": 4.02, "least_direct_gap_at": "zone-boundary point k = (0.5, 0, 0.5)", "band_gap_with_spin_orbit_eV": 3.94, "gap_type_with_spin_orbit": "indirect, but nearly direct", "least_direct_gap_with_spin_orbit_eV": 3.96}, "ground_state": {"method": "r²SCAN", "program": "dft", "energy_above_hull_meV_per_atom": 0, "band_gap_eV": 3.19, "band_gap_with_spin_orbit_eV": 3.17, "magnetic_order": "none"}, "run_times": {"this_property": ["HSE06 single point with band energies, 2 runs (16 atoms): 20 s (24 k-points, bands at 1 k-point) and 22 s (36 k-points, bands at 8 k-points) on 16 vCPUs (Intel Xeon).", "HSE06+SOC single point with band energies (16 atoms, 24 k-points, bands at 1 k-point): 66 s on 16 vCPUs (Intel Xeon).", "Together these used 29 vCPU-minutes."]}}